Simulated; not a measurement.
{"formula": "La2TiVO6", "space_group": "P2_1/c", "property": "altermagnetism and spin splitting", "method": {"name": "r²SCAN+U (U = 1.4 eV on Ti and 1 eV on V)", "program": "dft", "known_error": "Its classing of a given order agreed with a second analysis for all 137 antiferromagnets in our tests, and r²SCAN overstated the largest splitting by 40% in the one metal that we set against photoemission (Yang et al., arXiv:2405.12575)."}, "notes": ["A mean splitting is over a k-mesh with points where symmetry allows no splitting, which in our tests made it typically 5% too low, and can hide most of a small one.", "The remaining notes are on the crystal's structure and ground state.", "In our tests on oxides, the gap in r²SCAN with a U missed measured ones by 0.5 eV on average, and was about as often too wide as too narrow.", "r²SCAN+U can choose the wrong magnetic order, or give one to a crystal that really has none."], "caution": "The crystal's structure or ground state is in some doubt; see the notes after the results.", "structure": {"cell": {"a": 5.577, "b": 5.636, "c": 9.668, "beta": 125.15}, "sites": [["La", "4e", 0.2431, 0.0389, 0.7506], ["Ti", "2a", 0, 0, 0], ["V", "2d", 0.5, 0, 0.5], ["O", "4e", 0.1579, 0.2184, 0.4562], ["O", "4e", 0.2396, 0.7032, 0.4586], ["O", "4e", 0.3223, 0.0203, 0.2419]], "relaxed_in": "r²SCAN+U (U = 1.4 eV on Ti and 1 eV on V)", "starting_structure": "a calculated one from the Alexandria database"}, "values": {"is_altermagnet": true, "largest_spin_moment_within_a_sphere_μB": 2.04, "wave_type": "d", "mean_splitting_in_the_top_1_eV_of_filled_states_eV": 0.009, "mean_splitting_in_the_bottom_1_eV_of_empty_states_eV": 0.014, "largest_splitting_in_those_filled_states_eV": 0.049, "is_clearly_below_other_sorts_of_order": true, "best_other_order_less_best_altermagnet_meV_per_magnetic_atom": 2.7}, "ground_state": {"method": "r²SCAN+U", "program": "dft", "energy_above_hull_meV_per_atom": 0, "magnetic_order": "antiferromagnetic"}, "notes_on_the_results": {"notes": ["In the calculated order, spins are parallel out to 5.58 Å, and opposed in all of the V–V pairs at 5.60 Å and in none at 5.64 Å. The real crystal's pattern can be another.", "It is an altermagnet, of d-wave type. No translation or inversion takes one spin's atoms to the other's, but a twofold screw rotation does. So the two spins' bands are split, with a sign that changes across two surfaces through Γ. Of the orders that were searched, the best that isn't an altermagnet lies 2.7 meV per V higher. That compares the best order of each sort on the structure and k-points of the search's rougher runs, and so leaves out what each gains by relaxing. The two oppose about the same shares of the near pairs of spins, so a list of orders by those shares may show them as one. An order that alternates from cell to cell is no altermagnet. For each of the 7 distinct ways to double the cell, the one that is most like this order was also run, with no atom moved from this order's own relaxed structure. The lowest of those, which alternates across the (1 1 −1) planes, lies 2.7 meV per V higher. The energy that is given for the best other order counts the lowest of the doubled cells too.", "The splittings leave out spin–orbit coupling, and are between each band and the same band of the other spin at its k-point. The largest splitting found in the top 1 eV of the filled states is 0.049 eV, between −0.24 and −0.19 eV from the valence top, at a point near k = (0.33, 0.17, 0). Bands are paired in order of energy, which understates a splitting where they cross. Here k is in the reciprocal axes of the conventional cell.", "The remaining notes are on the crystal's structure and ground state.", "The lowest calculated mixture of competing phases rests on the fitted energy of V, with which that metal's compounds are usually off by 0.1 eV for each of its atoms, and seldom by over 0.3. Alloys and other metal-rich compounds of V are left out in r²SCAN+U, and one of them might lower the mixture."]}, "run_times": {"this_property": ["r²SCAN+U single point, 8 runs (spin-polarised): from 21 s (20 atoms, 96 k-points) to 60 s (40 atoms, 48 k-points) on 16 vCPUs (AMD EPYC), summing to 5.6 min."]}}